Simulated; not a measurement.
{"formula": "Y2SnSe4", "space_group": "C2/m", "property": "band gap", "method": {"name": "HSE06, without phonons or spin–orbit coupling, but for the values that name the coupling", "program": "dft", "known_error": "In our tests on 150 semiconductors to which it gave 1 to 4 eV, HSE06 missed the measured gap by 0.3 eV on average, and was up to about 1 eV too narrow in ionic ones."}, "notes": ["The change that spin–orbit coupling makes to the gap is from HSE06 made self-consistent with it.", "Coordinates of k are in the reciprocal axes of the conventional cell."], "values": {"band_gap_eV": 1.23, "gap_type": "indirect", "valence_top_at": "zone-boundary point k = (1, 0, 0)", "conduction_bottom_at": "Γ", "least_direct_gap_eV": 1.83, "least_direct_gap_at": "zone-boundary point k = (1, 0, 0)", "band_gap_with_spin_orbit_eV": 1.2, "least_direct_gap_with_spin_orbit_eV": 1.79}, "structure": {"cell": {"a": 15.382, "b": 4.127, "c": 7.139, "beta": 115.51}, "sites": [["Y", "4i", 0.2691, 0, 0.2793], ["Sn", "2a", 0, 0, 0], ["Se", "4i", 0.1291, 0, 0.4522], ["Se", "4i", 0.3577, 0, 0.0036]], "relaxed_in": "r²SCAN+rVV10", "starting_structure": "a calculated one from the Alexandria database"}, "ground_state": {"method": "r²SCAN+rVV10", "program": "dft", "energy_above_hull_meV_per_atom": 70, "band_gap_eV": 0.92, "band_gap_with_spin_orbit_eV": 0.9, "magnetic_order": "none"}, "run_times": {"this_property": ["HSE06 single point with band energies (7 atoms, 80 k-points, bands at 5 k-points): 29 s on 16 vCPUs (AMD EPYC).", "HSE06 single point (7 atoms, 16 k-points): 8 s on 16 vCPUs (AMD EPYC).", "HSE06+SOC single point (7 atoms, 16 k-points): 39 s on 16 vCPUs (AMD EPYC).", "Together these used 20 vCPU-minutes."]}}